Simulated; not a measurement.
{"formula": "BaGa2O4", "space_group": "P6_3", "property": "elastic stiffness", "method": {"name": "r²SCAN, from the stresses under strains of about 1% with the atoms relaxed, at 0 K", "program": "dft", "known_error": "In our tests of r²SCAN on semiconductors and insulators without moments, the bulk modulus was typically 6% from the measured one (167 crystals), and the shear modulus 4%, mostly too high (57)."}, "notes": ["The constants are the independent ones, in Voigt's notation, with x along a and y in the plane of a and b.", "The first three moduli are a polycrystal's, as Hill's means of Reuss's and Voigt's bounds, and they give the sound speeds and the Debye temperature. The hydrostatic bulk modulus is a single crystal's, in the limit of zero pressure. The minimum conductivity is Cahill's estimate of what vibrations alone would carry in the same solid fully disordered, at high temperature, and isn't the crystal's.", "An elastically stable crystal can still have unstable vibrations.", "The remaining notes are on the crystal's structure and ground state.", "The gap in r²SCAN is typically 20 to 30% too narrow, by our tests."], "structure": {"cell": {"a": 10.719, "c": 8.836}, "sites": [["Ba", "2a", 0, 0, 0], ["Ba", "6c", 0.018, 0.5078, 0.4805], ["Ga", "2b", "1/3", "2/3", 0.283], ["Ga", "2b", "1/3", "2/3", 0.7056], ["Ga", "6c", 0.1493, 0.8258, 0.7879], ["Ga", "6c", 0.152, 0.8228, 0.1726], ["O", "2b", "1/3", "2/3", 0.4947], ["O", "6c", 0.0014, 0.6851, 0.6728], ["O", "6c", 0.0072, 0.8327, 0.271], ["O", "6c", 0.0763, 0.7721, 0.9804], ["O", "6c", 0.1696, 0.6672, 0.2295], ["O", "6c", 0.1746, 0.4955, 0.7631]], "relaxed_in": "r²SCAN", "starting_structure": "a calculated one from the Materials Project"}, "values": {"bulk_modulus_GPa": 80.2, "shear_modulus_GPa": 36.2, "young_modulus_GPa": 94.3, "poisson_ratio": 0.3, "elastically_stable": true, "elastic_constants_GPa": {"C11": 136, "C12": 71.0, "C13": 48.8, "C33": 119, "C44": 37.8}, "density_g_per_cm3": 5.15, "hydrostatic_bulk_modulus_GPa": 79.5, "bulk_modulus_bounds_GPa": [79.5, 80.9], "shear_modulus_bounds_GPa": [35.9, 36.4], "universal_anisotropy_index": 0.08, "bulk_over_shear_modulus": 2.22, "young_moduli_along_x_y_z_GPa": [93.2, 93.2, 96.3], "linear_compressibilities_along_x_y_z_per_TPa": [3.54, 3.54, 5.48], "longitudinal_sound_speed_km_per_s": 4.99, "transverse_sound_speed_km_per_s": 2.65, "mean_sound_speed_km_per_s": 2.96, "debye_temperature_K": 352, "minimum_lattice_thermal_conductivity_W_per_m_K": 0.91}, "ground_state": {"method": "r²SCAN", "program": "dft", "energy_above_hull_meV_per_atom": 6, "magnetic_order": "none"}, "notes_on_the_results": {"notes": ["The remaining notes are on the crystal's structure and ground state.", "The crystal lies 6 meV per atom above another structure of this formula, one built by analogy with a form of BaFe₂O₄, in space group Cmc2_1."]}, "run_times": {"this_property": ["r²SCAN relaxation in a fixed cell for the elastic constants, 5 runs (56 atoms, 36 k-points): from 51 s to 2.7 min (both of those: 5 steps) on 16 vCPUs, summing to 8.0 min."]}}